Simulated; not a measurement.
{"material": "amorphous Hf₅₆Zr₂₀La₁₉Y₅ oxide", "family": "amorphous high-κ oxides", "design": {"base": "Hf", "second": "Y", "second_percent": 5, "third": "Zr", "third_percent": 20, "fourth": "La", "fourth_percent": 19, "nitrogen": 0}, "nominal_atomic_percent": {"Hf": 19.44, "La": 6.6, "O": 65.28, "Y": 1.74, "Zr": 6.94}, "method": "One cell of this glass, which learned potentials quenched from the melt and DFT then relaxed. One cell's values scatter about the glass's. Springs kept the hot anions from pairing. So fast a quench leaves more disorder than a real glass has, and the composition may really crystallise or unmix. VASP then calculated the cells in r²SCAN+rVV10 at one k-point, without spin. A cell counts as relaxed if no force is over 0.15 eV/Å. A learned potential proposes how the ions follow a strain or a field, and directions in which it slides are pinned. That can leave one cell's modulus a fifth too high. The moduli are Voigt's averages, an upper bound. Neighbours are counted within 1.32 times the cation's usual distance to its three nearest anions, and their means are over the cations. The mean bond length averages each kind of bond's median. The formation energy is from the elements' crystals and molecules, whose runs had their own cutoff and k-meshes, with no correction. The electrons' responses are plain r²SCAN's. The spectrum is of independent electrons on a finer mesh, with the empty bands raised by HSE06's shift. Tauc's line is fitted where α is 30,000 to 200,000 per cm, and no gap is given where it ends well below the cells' lowest transitions. The index is at 633 nm, from ε∞ in a finite field, with that spectrum's dispersion.", "check_against_measurements": {"summary": "Against measurements on dense films and bulk glasses of oxides and oxynitrides, this method's mean error, and its root-mean-square error in a change, were: density 1% low and 5% (45 cases); Young's modulus 18% low and 21% (29 cases); index 1% high and 3% (34 cases); dielectric constant κ 3% low and 37% (76 cases); Tauc gap 13% low and 23% (31 cases, and 1 with no value). Over amorphous materials of all sorts, they were 1% high and 2% for 50 bond lengths, and 1% high and 13% for 53 coordination numbers. No formation energy or thermal conductivity was compared.", "properties": {"density": {"bar": "met", "least_change_taken_as_resolved": "12%"}, "Young's modulus": {"bar": "missed, with an error in a change of 21% (23% among films), against a bar of 11% and 64% for predicting no change", "least_change_taken_as_resolved": "26%"}, "refractive index": {"bar": "missed, with an error in a change of 4.1% among films, against a bar of 3.5% and 19% for predicting no change", "least_change_taken_as_resolved": "7%"}, "dielectric constant κ": {"bar": "missed, with an error in a change of 37% (45% among films), against a bar of 15% and 90% for predicting no change", "least_change_taken_as_resolved": "57%"}, "Tauc gap": {"bar": "missed, with an error in a change of 23%, against a bar of 9% and 39% for predicting no change", "least_change_taken_as_resolved": "26%"}, "mean bond length": {"bar": "missed, with an error in a change of 2.7% among films, against a bar of 2% and 22% for predicting no change", "least_change_taken_as_resolved": "4%"}, "mean coordination number": {"bar": "missed, with an error in a change of 13% (15% among films), against a bar of 10% and 69% for predicting no change", "least_change_taken_as_resolved": "17%"}}}, "atoms_in_the_cell": {"Hf": 20, "La": 7, "O": 66, "Y": 1, "Zr": 7}, "density_g_per_cm3": 7.734, "youngs_modulus_gpa": 103.068, "mean_coordination": 6.486, "mean_bond_length_angstrom": 2.212, "formation_energy_ev_per_atom": -3.7, "static_dielectric_constant": 22.043, "refractive_index": 2.089, "tauc_gap_ev": 5.086, "bulk_modulus_gpa": 112.387, "shear_modulus_gpa": 38.254, "electronic_dielectric_constant": 4.233, "hse06_gap_between_levels_at_gamma_ev": 4.938, "failures": [], "structure_from_the_learned_potential": {"cubic_cell_side_angstrom": 11.103, "positions_angstrom": {"Hf": [[0.515, 0.363, 7.184], [3.459, 2.236, 8.435], [0.019, 8.009, 3.252], [4.91, 10.373, 9.287], [6.456, 6.002, 8.878], [6.385, 6.33, 5.081], [6.783, 0.151, 6.999], [4.256, 8.922, 2.387], [9.063, 6.898, 0.856], [1.084, 3.028, 5.371], [7.455, 10.714, 0.92], [7.261, 1.366, 3.789], [0.803, 2.864, 1.454], [5.99, 5.769, 1.096], [7.295, 9.032, 3.81], [6.646, 2.416, 9.574], [8.144, 3.328, 1.352], [3.698, 5.396, 6.501], [9.835, 1.179, 9.664], [3.546, 9.164, 6.26]], "La": [[8.43, 3.156, 6.585], [9.758, 4.816, 3.808], [2.663, 5.315, 3.254], [1.803, 10.956, 0.082], [1.029, 8.322, 8.519], [9.439, 7.58, 6.457], [0.066, 4.586, 8.843]], "O": [[7.069, 4.082, 8.523], [6.014, 9.869, 2.371], [1.623, 4.853, 1.009], [4.099, 8.575, 4.342], [8.055, 5.418, 5.488], [2.012, 1.834, 6.968], [7.811, 3.278, 3.397], [7.95, 1.432, 8.199], [5.237, 1.808, 3.441], [7.032, 10.141, 8.68], [0.586, 9.874, 3.849], [7.42, 6.346, 10.71], [10.485, 2.044, 7.926], [8.518, 2.532, 10.519], [10.511, 6.234, 2.198], [6.429, 3.771, 0.369], [6.005, 0.588, 10.785], [4.614, 3.003, 9.977], [2.293, 6.274, 10.094], [4.179, 3.324, 6.804], [0.33, 10.896, 9.105], [3.559, 0.021, 5.153], [7.952, 5.408, 1.84], [9.778, 8.724, 8.663], [7.195, 10.634, 5.078], [2.276, 3.799, 9.053], [3.427, 8.955, 8.676], [4.554, 5.423, 4.709], [10.531, 3.915, 5.994], [2.093, 4.728, 5.557], [4.392, 4.528, 1.639], [4.483, 7.245, 1.252], [1.775, 8.577, 10.841], [0.032, 6.363, 7.737], [2.772, 2.511, 0.721], [7.92, 8.659, 0.583], [10.92, 6.77, 4.758], [7.083, 8.086, 5.595], [4.271, 9.612, 0.033], [10.057, 3.586, 1.547], [1.865, 7.418, 2.467], [6.505, 7.159, 3.175], [5.573, 6.031, 7.037], [10.399, 6.247, 10.599], [6.428, 1.86, 5.757], [8.84, 10.811, 10.625], [7.958, 7.031, 8.188], [9.273, 8.745, 4.063], [5.758, 8.054, 9.458], [4.846, 5.728, 10.293], [9.004, 1.527, 4.876], [0.18, 1.965, 10.797], [0.764, 3.7, 3.444], [2.723, 2.288, 4.151], [3.214, 0.495, 9.41], [10.58, 8.383, 1.242], [7.179, 1.528, 1.689], [10.005, 10.354, 6.395], [3.0, 7.242, 6.711], [0.459, 1.008, 5.081], [5.091, 10.118, 7.091], [3.01, 10.463, 2.235], [1.705, 9.86, 6.736], [5.383, 1.241, 8.214], [8.4, 10.812, 2.85], [0.895, 1.019, 2.194]], "Y": [[4.911, 2.247, 1.277]], "Zr": [[3.899, 7.756, 10.298], [0.951, 6.905, 0.604], [9.911, 10.86, 4.503], [8.04, 8.66, 9.508], [1.998, 0.273, 3.729], [3.22, 4.446, 10.79], [4.342, 1.855, 5.261]]}}, "structure_relaxed_by_dft": {"cubic_cell_side_angstrom": 11.074, "positions_angstrom": {"Hf": [[0.514, 0.353, 7.165], [3.468, 2.231, 8.405], [0.038, 8.0, 3.247], [4.914, 10.353, 9.251], [6.457, 5.998, 8.862], [6.336, 6.322, 5.093], [6.8, 0.132, 6.971], [4.212, 8.911, 2.364], [9.056, 6.874, 0.858], [1.046, 3.013, 5.364], [7.422, 10.678, 0.932], [7.238, 1.364, 3.772], [0.777, 2.865, 1.438], [5.985, 5.76, 1.108], [7.269, 8.984, 3.775], [6.622, 2.409, 9.564], [8.113, 3.314, 1.347], [3.664, 5.364, 6.521], [9.784, 1.145, 9.619], [3.538, 9.142, 6.256]], "La": [[8.379, 3.151, 6.561], [9.71, 4.815, 3.79], [2.639, 5.296, 3.272], [1.784, 10.957, 0.068], [1.053, 8.271, 8.512], [9.419, 7.58, 6.44], [0.041, 4.546, 8.785]], "O": [[7.072, 4.078, 8.512], [5.987, 9.847, 2.361], [1.618, 4.836, 1.008], [4.131, 8.569, 4.327], [8.014, 5.413, 5.49], [2.007, 1.833, 6.949], [7.774, 3.277, 3.395], [7.936, 1.415, 8.192], [5.206, 1.765, 3.433], [7.029, 10.1, 8.645], [0.575, 9.851, 3.872], [7.438, 6.33, 10.682], [10.448, 2.031, 7.896], [8.485, 2.48, 10.517], [10.526, 6.227, 2.186], [6.414, 3.768, 0.358], [5.992, 0.598, 10.745], [4.595, 3.001, 9.954], [2.31, 6.268, 10.057], [4.2, 3.31, 6.787], [0.312, 10.858, 9.091], [3.505, 0.006, 5.145], [7.948, 5.392, 1.841], [9.778, 8.697, 8.635], [7.301, 10.602, 5.052], [2.288, 3.812, 9.002], [3.464, 8.908, 8.615], [4.517, 5.403, 4.72], [10.486, 3.922, 6.001], [2.08, 4.69, 5.56], [4.381, 4.514, 1.637], [4.494, 7.229, 1.253], [1.806, 8.565, 10.812], [0.031, 6.335, 7.702], [2.745, 2.488, 0.713], [7.895, 8.623, 0.648], [10.924, 6.749, 4.743], [7.028, 8.087, 5.574], [4.273, 9.604, 0.038], [10.021, 3.614, 1.531], [1.909, 7.43, 2.462], [6.49, 7.099, 3.164], [5.525, 6.041, 7.049], [10.395, 6.258, 10.556], [6.411, 1.818, 5.732], [8.796, 10.725, 10.572], [7.929, 7.045, 8.152], [9.244, 8.691, 4.013], [5.776, 8.047, 9.466], [4.856, 5.721, 10.27], [8.996, 1.557, 4.845], [0.151, 1.972, 10.755], [0.74, 3.673, 3.441], [2.704, 2.284, 4.135], [3.205, 0.481, 9.356], [10.578, 8.368, 1.238], [7.14, 1.523, 1.686], [9.952, 10.325, 6.406], [2.958, 7.222, 6.656], [0.436, 1.002, 5.086], [5.095, 10.118, 7.043], [2.99, 10.47, 2.218], [1.695, 9.824, 6.742], [5.384, 1.239, 8.189], [8.385, 10.79, 2.809], [0.836, 1.018, 2.183]], "Y": [[4.876, 2.226, 1.283]], "Zr": [[3.915, 7.746, 10.282], [0.969, 6.892, 0.603], [9.837, 10.827, 4.505], [8.052, 8.655, 9.513], [1.962, 0.287, 3.709], [3.22, 4.443, 10.755], [4.314, 1.835, 5.25]]}}, "run_times": ["melt and quench on the learned potential PET-MAD-S 1.6 (with VASP's single points, to correct its pressure), 6 runs (98 to 101 atoms): 4,536 to 7,213 s each on 4 vCPUs (AMD EPYC, Intel Xeon).", "r²SCAN+rVV10 relaxation in VASP, 6 runs (98 to 101 atoms): 304 to 1,613 s each on 16 vCPUs (AMD EPYC, Intel Xeon).", "r²SCAN response to a field in VASP, 4 runs (98 to 101 atoms): 1,462 to 2,924 s each on 16 vCPUs (AMD EPYC, Intel Xeon).", "r²SCAN+rVV10 force constants in VASP, 4 runs (98 to 101 atoms): 642 to 1,042 s each on 16 vCPUs (AMD EPYC, Intel Xeon).", "r²SCAN+rVV10 elastic constants in VASP, 6 runs (98 to 101 atoms): 1,309 to 3,259 s each on 16 vCPUs (AMD EPYC, Intel Xeon).", "HSE06 levels in VASP, 4 runs (98 to 101 atoms): 225 to 571 s each on 16 vCPUs (AMD EPYC, Intel Xeon).", "r²SCAN optical spectrum in VASP, 4 runs (98 to 101 atoms): 940 to 1,260 s each on 16 vCPUs (AMD EPYC)."]}